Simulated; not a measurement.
{"step": "Co(CH2CHCH2)(CO)3* → Co(CO)3* + CH2CHCH2*", "covered_by": "Cl*, 10 in the cell, or 6.4 a nm²", "face": "CoSi(100)", "about": "Part of a network of reactions for the thermal atomic layer deposition of CoSi on itself. The slab was cut from the crystal at rev-vdW-DF2's lattice (a = 4.419 Å), and is 7.5 Å thick, with its lowest 50% of atoms held and Co and Si outermost. In rev-vdW-DF2 it had the lowest surface energy, by only 1 to 3%, of 29 endings of 6 low-index faces that aren't polar, each in its smallest cell, at chemical potentials midway between those of the film's equilibria with its two neighbouring solids. In rev-vdW-DF2's tests of this slab with Cl, CO and an adatom, a finer k-mesh than the energies' moved an energy of adsorption by up to 0.008 eV (0.5%), a wider cell (where the site was the same) by 0.005 eV (0.3%), and more held layers by 0.01 eV (0.7%), where the percentages are of those energies' mean size. The clean slab has no moment in rev-vdW-DF2, but r²SCAN+rVV10 has a magnetic state that is 20 meV an atom lower, which isn't used.", "method": "Plane-wave PAW DFT in our DFT code. rev-vdW-DF2 made the structures and vibrations, from starts that learned potentials proposed, and r²SCAN+rVV10, optB88-vdW and RPBE are single points on those structures. optB88-vdW is close kin to rev-vdW-DF2, so their agreement shows little. RPBE has no dispersion, so it binds large fragments too weakly, to the slab and to each other. A star marks what is adsorbed. Energies are electronic, with no zero-point energy unless they say so. PET-MAD ran with D3 dispersion. The slab is Co64Si64, with its lowest 64 atoms held, in a cell of 1.56 nm² by 25 Å, with a dipole correction. Its k-mesh is 2×2 shifted for structures and 2×2 shifted for energies, which are extrapolated from a Gaussian smearing of 0.2 eV. Each energy had a search for lower electronic states. rev-vdW-DF2's also tested for a magnet, and the other methods have spin only where it found one. In a bond or a structure the slab's atoms are marked (s) and the layer's (l), and z is from the slab's highest atom under the layer alone. Atoms count as bonded within 1.22 times the sum of their covalent radii plus 0.1 Å, and hollows of different stacking aren't told apart. Wavenumbers are with the slab held still, so by the reduced mass the stretch of a bond to one of its atoms is too low, by up to about half where that atom is much the lighter. The layer is held still too, so the stretch of a heavy atom's bond to one of its light atoms can be several times too low. The layer's copies are spectators, and whatever the equation names is added to them. Every structure has that same count, which stay whole on the slab but are arranged anew, and its energy is taken against the layer alone, as its own search arranged it, which needn't be the lowest way. What is added can squeeze the spectators into the rest of a small cell, which can cost more than on a wide face at this coverage. Only a metal atom that is added, bare or in a complex, may bond to spectators, and not if one of its ligands is their like. Any other bond to one counts as another species, and so as another step. Whether such a layer would form, or last at a process's temperature, isn't tested here. Each reactant and product is at its lowest found, in a cell of its own with the whole layer. But Co(CH2CHCH2)(CO)3* was sought by landing the free molecule, so a lower form may lie behind a barrier. A path may pass through such a form, and the values still count from the given one.", "the_layer_alone_in_rev-vdW-DF2": {"copies_by_their_bonds": {"Cl to 1 Co and 1 Si": 6, "Cl to 1 Co": 2, "Cl to 1 Si": 2}}, "search": "The learned potential PET-MAD began 32 scans, tried tops in 96 further arrangements of the spectators, and refined the lowest. DFT tried 4 of its lowest paths, and a lower one may exist. Moves between sites, of the spectators too, are taken to be faster than the step.", "known_errors": ["Against 15 barriers of small molecules on Ru, Rh, Ir and NiAl, derived from measurements (three are those of functionals that match molecular beams, one of them RPBE), the mean absolute error was 0.41 eV (46% of the mean size) in rev-vdW-DF2, 0.50 (55%) in r²SCAN+rVV10, 0.35 (39%) in optB88-vdW and 0.16 (18%) in RPBE. On average rev-vdW-DF2 put the 7 from the gas 0.56 eV (77%) too low, the 5 splittings on the surface 0.29 eV (31%) too low and the 3 recombinations 0.28 eV (22%) too high. In rev-vdW-DF2, 29 differences between them of over 0.2 eV (0.87 on average) were 58% off, and 86% had the right sign. So rev-vdW-DF2 missed our pass mark (0.2 eV and 25%, with differences under 50% off and 85% right in sign). RPBE met it. Trends between faces are barely tested. No measured case had a halogen, a precursor or a large ligand, or was on Mo or a silicide.", "In all 26 whole reactions that were checked against tabulated enthalpies (of metal halides, carbonyls and RuO₄), all four methods put the way from the gaseous precursor to the film too far uphill, by a mean 1.6 to 1.9 eV a molecule (47% to 57% of the mean size). Their spread doesn't show this error, and how it's shared among the steps is unknown.", "That check is of clean faces. Among spectators only two values were checked, water's binding among O on Ru and CO's barrier to burning among O on Rh (with 0.44 of a layer, against the measured 0.5), and the mean absolute error was 0.18 eV (20% of the mean size) in rev-vdW-DF2, 0.33 (37%) in r²SCAN+rVV10, 0.18 (21%) in optB88-vdW and 0.27 (30%) in RPBE. These are too few for a pass.", "A lower arrangement may exist. A fragment that is no step's reactant has seldom had such a start.", "Of 161 random states and tops on covered faces, a search twice as long from another seed found one lower by over 0.1 eV for 29 (18%), by 1.12 eV at most, and only a higher one for 25. It found one for 1 of the 2 that had none.", "In 14 random cases with no spin in the narrower cells, VASP's r²SCAN+rVV10 gave the saddles' heights over their two ends within 0.008 eV of this program's on average (1.0% of their mean size), and 0.04 eV at worst."], "outcome": "On the lowest proposed path DFT couldn't converge this step's saddle, so the barrier is only an estimate, which may be too high or too low. The top is no stationary point: DFT relaxed it with its reacting coordinates held where PET-MAD's path was highest, and with springs on any other bond within the adsorbate that was about to part. ", "top_above_the_reactants_eV": {"clean": {"rev-vdW-DF2": 1.17, "r²SCAN+rVV10": 1.34, "optB88-vdW": 1.11, "RPBE": 1.1}}, "top_above_the_free_molecule_eV": {"clean": {"rev-vdW-DF2": -0.84, "r²SCAN+rVV10": -1.0, "optB88-vdW": -0.83, "RPBE": 0.93}}, "in_rev-vdW-DF2": {"apart": {"Co(CH2CHCH2)(CO)3*": "Co to 2 Co and 1 Si; C to 1 Co (×3); O to 1 Si"}, "at_the_top": {"bonds_to_the_slab_Å": {"Co1–Si(s)": [2.15], "Co1–Co(s)": [2.46, 2.58], "C2–Co(s)": [2.05], "C10–Co(s)": [1.85], "O11–Si(s)": [1.78], "C14–Co(s)": [1.89]}, "own_bonds_Å": {"C2–C5": 1.5, "C5–C7": 1.34, "Co1–C10": 1.77, "C10–O11": 1.25, "Co1–C12": 1.78, "C12–O13": 1.15, "Co1–C14": 1.89, "C14–O15": 1.17}, "bader_charge_e": -1.2, "bader_charges_e": {"Co1": 0.27, "C2": -0.24, "C5": -0.02, "C7": -0.04, "C10": 0.46, "O11": -1.32, "C12": 0.94, "O13": -1.09, "C14": 0.75, "O15": -1.07}, "work_function_eV": {"the_layer_alone": 6.02, "with_it": 5.71}, "moment_of_the_cell_μB": 0.54, "to_the_nearest_spectators_Å": ["H3–Cl(l) 2.61", "O11–Cl(l) 2.74", "O11–Cl(l) 2.78"]}}, "notes": ["In RPBE the reactant lies above the free molecule at this structure, so barriers and rates from that state mean little there."], "doubts": ["Some of these results are doubtful; see the notes after them."], "notes_on_the_results": {"doubts": ["Co(CH2CHCH2)(CO)3*, with the layer, moves an atom of the slab by about 1.6 Å, so it doesn't simply lie on the face as that was cut.", "Co(CH2CHCH2)(CO)3* has a moment, but r²SCAN+rVV10 would make the whole slab a magnet. So that method ran without spin, and its energy includes rev-vdW-DF2's change with spin, of -0.00 eV.", "Co(CH2CHCH2)(CO)3* on the clean face has a moment, but r²SCAN+rVV10 would make the whole slab a magnet. So that method ran without spin, and its energy includes rev-vdW-DF2's change with spin, of -0.00 eV.", "In rev-vdW-DF2 2 of 6 starts of Co(CH2CHCH2)(CO)3* on the clean face didn't stay as they were. The lowest of those became Co(CH2CHCH2)(CO)2* + CO*, 0.00 eV below the given state, which may be short-lived.", "The top, with the layer, moves an atom of the slab by about 1.39 Å, so it doesn't simply lie on the face as that was cut.", "The top has a moment, but r²SCAN+rVV10 would make the whole slab a magnet. So that method ran without spin, and its energy includes rev-vdW-DF2's change with spin, of -0.00 eV."]}, "run_times": ["a search for a fragment's layers with the learned potential PET-MAD (152 atoms): 6,152 s on 16 vCPUs (AMD EPYC).", "anneals by molecular dynamics, and relaxations with a learned potential, and not DFT (138 atoms): 116 s on one shared H100.", "relaxations with a learned potential, and not DFT (138 atoms): 2 s on one shared H100.", "rev-vdW-DF2 relaxation of a slab in our DFT code, 5 runs (138 atoms): 131 to 632 s each on 16 vCPUs (AMD EPYC, Intel Xeon).", "rev-vdW-DF2 single point on a slab in our DFT code, with a search for lower electronic states, 4 runs (138 to 153 atoms): 52 to 2,402 s each on 16 vCPUs (AMD EPYC, Intel Xeon).", "a search for a fragment's poses with the learned potential PET-MAD (143 atoms): 3,067 s on 16 vCPUs (AMD EPYC).", "a search for a step's saddles with the learned potential PET-MAD, 2 runs (143 to 153 atoms): 3,953 to 5,244 s each on 16 vCPUs (AMD EPYC).", "a search for a fragment's poses among spectators with the learned potential PET-MAD (153 atoms): 2,754 s on 16 vCPUs (Intel Xeon).", "rev-vdW-DF2 search for a saddle and its ends in our DFT code, with the learned potential PET-MAD choosing the steps (153 atoms): 12,901 s on 16 vCPUs (AMD EPYC).", "r²SCAN+rVV10 single point on a slab in our DFT code, with a search for lower electronic states, 2 runs (138 to 153 atoms): 284 to 316 s each on 16 vCPUs (AMD EPYC).", "optB88-vdW single point on a slab in our DFT code, with a search for lower electronic states, 2 runs (138 to 153 atoms): 83 to 909 s each on 16 vCPUs (AMD EPYC).", "RPBE single point on a slab in our DFT code, with a search for lower electronic states, 2 runs (138 to 153 atoms): 59 to 2,006 s each on 16 vCPUs (AMD EPYC, Intel Xeon).", "rev-vdW-DF2 force constants of an adsorbate by finite differences in our DFT code, 3 runs (153 atoms): 2,165 to 7,213 s each on 16 vCPUs (AMD EPYC, Intel Xeon)."]}